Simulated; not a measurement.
{"formula": "Mg2Pb", "space_group": "Fm-3m", "property": "relaxed structure and ground state", "method": {"name": "optB86b-vdW", "program": "VASP 6.6.1", "in_general": "The crystal is relaxed with density functional theory in VASP, a plane-wave PAW code, using optB86b-vdW, a nonlocal van der Waals functional, with spin. DFT starts from a learned potential's guess (PET-MAD or PET-OMat) where that lies near the starting structure, and from the starting structure too where the guess goes far. A few collinear magnetic orders are tried wherever a moment survives, and the relaxation keeps the starting symmetry unless such an order lowers it. All this is at 0 K, for perfectly ordered crystals, without zero-point energy, spin–orbit coupling or a Hubbard U. VASP gives the energies, forces and stresses, and our own optimiser moves the atoms and the cell, with the stress corrected for the finite cutoff."}, "structure": {"cell": {"a": 6.864}, "sites": [["Mg", "8c", 0.25, 0.25, 0.25], ["Pb", "4a", 0, 0, 0]], "relaxed_in": "optB86b-vdW", "starting_structure": "a measured one from the Crystallography Open Database", "before_relaxation": {"space_group": "Fm-3m", "cell": {"a": 6.815}, "sites": [["Mg", "8c", 0.25, 0.25, 0.25], ["Pb", "4a", 0, 0, 0]]}}, "values": {"volume_Å3_per_atom": 26.95, "density_g_per_cm3": 5.25, "formation_energy_eV_per_atom": -0.081, "band_gap_eV": 0.0, "magnetic_order": "none"}, "measured": ["Measured at an unlisted temperature: a = 6.815 Å (Fässler and Kronseder, Zeitschrift für Kristallographie - New Crystal Structures 214, 438, 1999; COD 8101623). The relaxed volume is 2.2% larger."], "notes_on_the_results": {"notes": ["Relaxed Mg₂Pb: space group Fm-3m, 3 atoms in the primitive cell, 26.95 Å³ per atom, 5.25 g/cm³", "Neighbours: Mg has 4 Pb at 2.97 Å and 6 Mg at 3.43 Å. Pb has 8 Mg at 2.97 Å [cube].", "Formation energy: −0.081 eV per atom, from hcp Mg (space group P6_3/mmc) and fcc Pb (space group Fm-3m).", "Magnetism: no moments survive from a start with parallel spins.", "Band gap (optB86b-vdW): none, as the valence and conduction bands overlap, by at least 0.11 eV. The density of states at the Fermi level, averaged over about 0.1 eV, is 0.07 per eV per atom."]}, "run_times": {"this_calculation": ["VASP, optB86b-vdW single point (3 atoms, 4×4×4 k-mesh, spin-polarised, light settings): 20 s on 16 vCPUs (AMD EPYC).", "The learned potential PET-OMat, finite-difference Hessian to precondition DFT's relaxation, 2 runs (3 atoms): 7 to 8 s each on 4 vCPUs (AMD EPYC).", "VASP, optB86b-vdW relaxation, 2 runs (3 atoms, 3 steps): 38 s (6×6×6 k-mesh) and 67 s (11×11×11 k-mesh) on 16 vCPUs (AMD EPYC).", "VASP, optB86b-vdW single point with band energies (3 atoms, 8×8×8 k-mesh, bands at 259 k-points): 86 s on 16 vCPUs (Intel Xeon).", "Together these used 57 vCPU-minutes."]}}